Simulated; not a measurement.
{"formula": "RbCu2SnF8", "space_group": "P-1", "property": "relaxed structure and formation energy", "method": {"name": "r²SCAN", "program": "dft", "known_error": "On oxides and halides in our tests, it missed measured formation enthalpies by 0.07 eV per atom and volumes by 1% on average. Its competing phases and elements may have used any of our builds. Put on one zero, their energies agreed within 0.13 meV per atom in nine of ten, but about one magnetic run in fifty ended in another state."}, "notes": ["A learned potential took the relaxation's first steps, and DFT finished it. No distortion of lower symmetry was looked for, except any that an order of spins or orbitals brings, so the crystal may be unstable against one.", "The values with spin–orbit coupling rest on a further run, with no atom moved and the spins started along c. All the others leave it out.", "The hull is built from a list of measured and predicted phases of these elements, in the same method. Most of those were relaxed by a learned potential and then loosely by DFT, which in a few left the potential's cell as it was.", "In our tests the cohesive energies of 22 transition metals missed by 0.4 eV per atom on average, and a compound carries its elements' errors in proportion.", "The states at the Fermi level are averaged over about 0.1 eV.", "A label such as F1 counts that element's sites, in the structure's order.", "The formation energy is relative to bcc Rb, fcc Cu, grey Sn and F₂ molecules.", "Our list of phases has no other structure of this formula, so none was compared.", "Without a U, r²SCAN can turn an insulating oxide or halide with moments into a metal.", "r²SCAN can give a metal moments that are too large, or that the real one lacks, and can choose the wrong order."], "caution": "Some of these results are doubtful; see the notes after them.", "structure": {"cell": {"a": 4.974, "b": 5.328, "c": 7.756, "alpha": 72.83, "beta": 75.24, "gamma": 76.78}, "sites": [["Rb", "1a", 0, 0, 0], ["Cu", "2i", 0.4324, 0.4734, 0.2108], ["Sn", "1b", 0, 0, 0.5], ["F", "2i", 0.1565, 0.7491, 0.7084], ["F", "2i", 0.2466, 0.7932, 0.3263], ["F", "2i", 0.2841, 0.2339, 0.4488], ["F", "2i", 0.4238, 0.2861, 0.021]], "relaxed_in": "r²SCAN", "before_relaxation": {"source": "a calculated one from the Alexandria database", "space_group": "P-1", "cell": {"a": 5.079, "b": 5.389, "c": 7.806, "alpha": 74.43, "beta": 77.11, "gamma": 78.83}, "sites": [["Rb", "1a", 0, 0, 0], ["Cu", "2i", 0.4329, 0.4694, 0.2103], ["Sn", "1b", 0, 0, 0.5], ["F", "2i", 0.1589, 0.7576, 0.7075], ["F", "2i", 0.2225, 0.7858, 0.327], ["F", "2i", 0.293, 0.2313, 0.4414], ["F", "2i", 0.423, 0.2879, 0.0104]]}}, "values": {"formation_energy_eV_per_atom": -2.282, "energy_above_hull_meV_per_atom": 93, "cohesive_energy_eV_per_atom": 3.85, "band_gap_eV": 0.0, "states_at_fermi_level_per_eV_per_atom": 0.27, "unenhanced_sommerfeld_coefficient_mJ_per_K2_per_mol_of_atoms": 0.65, "density_g_per_cm3": 4.28, "volume_Å3_per_atom": 15.61, "magnetic_order": "ferromagnetic", "kind_of_order_is_decided_in_this_method": false, "net_moment_μB_per_formula_unit": 1.0, "formation_energy_with_spin_orbit_eV_per_atom": -2.28, "band_gap_with_spin_orbit_eV": 0.0, "states_at_fermi_level_with_spin_orbit_per_eV_per_atom": 0.28, "dimensions_of_bonding": 3, "is_polar": false, "nearest_neighbours_Å": {"Cu–F": 1.95, "Sn–F": 1.97, "Rb–F": 2.81}, "neighbours": {"Rb": "8 F (2 at 2.81, 4 at 2.91 and 2 at 2.93 Å)", "Cu": "5 F at 1.95 to 2.26 Å", "Sn": "6 F (2 at 1.97, 2 at 1.98 and 2 at 1.99 Å) [SnF₆ octahedron]", "F1 and F2": "1 Sn at 1.97 to 1.99 Å, 1 Cu at 2.08 to 2.26 Å (Sn–F–Cu 142 to 160°) and 1 Rb at 2.81 to 2.91 Å", "F3": "1 Cu at 1.98 Å and 1 Sn at 1.98 Å (Cu–F–Sn 128°)", "F4": "2 Cu at 1.95 and 2.02 Å (103° apart) and 2 Rb at 2.91 and 2.93 Å"}, "shortest_distances_of_other_pairs_Å": {"Cu–Cu": 3.1, "Rb–Cu": 3.39, "Cu–Sn": 3.56, "Rb–Sn": 3.88}, "lowest_mixture_of_other_formulas": [{"formula": "Rb2SnF6", "space_group": "P-3m1", "share_of_atoms": 0.375, "formation_energy_eV_per_atom": -3.0, "structure_is_from": "the Materials Project"}, {"formula": "CuSnF6", "space_group": "P-1", "share_of_atoms": 0.333, "formation_energy_eV_per_atom": -2.376, "structure_is_from": "the Materials Project"}, {"formula": "CuF2", "space_group": "P2_1/c", "share_of_atoms": 0.25, "formation_energy_eV_per_atom": -1.833, "structure_is_from": "the Materials Project"}, {"formula": "Cu", "share_of_atoms": 0.042}], "energy_above_that_mixture_meV_per_atom": 93}, "notes_on_the_results": {"notes": ["Through its 5 F, Cu shares an edge with 1 Cu, and corners with 3 Sn. Through its 6 F, Sn shares corners with 6 Cu. That count leaves out Rb.", "The magnetic order is undecided, since the lowest states are too close to rank with confidence.", "Any gap is under 0.05 eV. Its Fermi level lies about 0.2 eV above a gap of about 1.0 eV, with 1 electron between them for every 12 atoms, and about 0.2 eV below a gap of about 0.7 eV, with 1 hole between them for every 12 atoms."]}, "run_times": {"relaxation_and_ground_state": ["The learned potential PET-MAD, first guess at the structure, which DFT may not use (12 atoms): 10 s on 4 vCPUs (AMD EPYC).", "r²SCAN single point (12 atoms, 60 k-points, spin-polarised): 30 s on 4 vCPUs (Intel Xeon).", "r²SCAN single point, 27 runs: from 7 s (12 atoms, 160 k-points, light settings) to 3.6 min (48 atoms, 144 k-points, spin-polarised) on 16 vCPUs, summing to 15 min.", "r²SCAN relaxation, 2 runs (spin-polarised): 57 s (12 atoms, 240 k-points, 6 steps) and 2.3 min (48 atoms, 60 k-points, 5 steps) on 16 vCPUs (Intel Xeon).", "r²SCAN single point with band energies, 2 runs (12 atoms, 576 k-points, spin-polarised): 58 s (bands at 44 k-points) and 79 s (bands at 594 k-points) on 16 vCPUs (Intel Xeon).", "r²SCAN single point with density of states (12 atoms, 120 k-points, 960-point k-mesh for the density of states, spin-polarised): 67 s on 16 vCPUs (Intel Xeon).", "r²SCAN+SOC single point with density of states (12 atoms, 120 k-points, 960-point k-mesh for the density of states): 8.4 min on 16 vCPUs (Intel Xeon).", "Together these used 8.0 vCPU-hours."]}}